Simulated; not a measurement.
{"formula": "FeIr3Al4", "space_group": "P4/mmm", "property": "Mössbauer parameters", "of": {"nucleus": "193Ir"}, "method": {"name": "r²SCAN", "program": "dft", "known_error": "These runs use's own PAW data, which differ from the ground state's."}, "notes": ["Spin–orbit coupling is left out, which can move the gradients at and beside Ir. In our tests it moved some heavy elements' by next to nothing, and Bi's in Bi₂Se₃ by over half.", "The remaining notes are on the crystal's structure and ground state.", "r²SCAN puts the magnetic metals Cr, Fe and Co too low in energy beside many of their compounds, so one that has been made can seem unstable, most of all where that element is among its competing phases."], "caution": "Some of these results are doubtful; see the notes after them.", "values": {"sites": {"Ir1": {"isomer_shift_mm_per_s": -0.38, "quadrupole_splitting_mm_per_s": 0.54, "Vzz_1e21_V_per_m2": 3.48, "asymmetry": 0, "Vzz_axis": "along c"}, "Ir2": {"isomer_shift_mm_per_s": -0.33, "quadrupole_splitting_mm_per_s": -0.08, "Vzz_1e21_V_per_m2": -0.52, "asymmetry": 0, "Vzz_axis": "along c"}}, "mean_isomer_shift_mm_per_s": -0.35}, "structure": {"cell": {"a": 2.953, "c": 11.839}, "sites": [["Fe", "1a", 0, 0, 0], ["Ir", "1b", 0, 0, 0.5], ["Ir", "2g", 0, 0, 0.2446], ["Al", "2h", 0.5, 0.5, 0.112], ["Al", "2h", 0.5, 0.5, 0.3709]], "relaxed_in": "r²SCAN", "starting_structure": "a calculated one from the Alexandria database"}, "ground_state": {"method": "r²SCAN", "program": "dft", "energy_above_hull_meV_per_atom": 26, "magnetic_order": "none"}, "notes_on_the_results": {"notes": ["The parameters are for atoms at rest. Velocities are for the γ ray of 73 keV. The splitting has the sign of eQVzz, for the ground level's tabulated quadrupole moment Q of +751 mb (Stone, IAEA, INDC(NDS)-0833, 2021). A site's number counts its element's sites in the structure's order.", "At Ir2, a coarser mesh of k-points changes the quadrupole splitting by 0.01 mm/s.", "By Löwdin's projections in the DFT code, Ir1's d orbitals hold 8.19 electrons, and dxy + dx²−y² − (dxz + dyz)/2 − dz² is −0.01, with z along the axis of Vzz; Ir2's d orbitals hold 8.19 electrons, and dxy + dx²−y² − (dxz + dyz)/2 − dz² is −0.02, with z along the axis of Vzz. These counts move charge from anions to cations, so they compare only between sites with like neighbours, and to about 0.03 electron. A positive imbalance makes Vzz more positive, but uneven p orbitals, which aren't counted, often outweigh it.", "The isomer shift is against Ir metal, from the density at the nucleus by a straight line that is fitted to the measured shifts of 7 sites. So few sites make the known error itself unsure, and five of them are complex ions, which we calculated in salts of our own choice.", "The remaining notes are on the crystal's structure and ground state.", "Another structure of this formula, one built by analogy with a form of RhIr₃Al₄, in space group I4/mmm, lies 18 meV per atom below the crystal."]}, "run_times": {"this_property": ["r²SCAN single point with electric field gradients (8 atoms, 3,920 k-points): 60 s on 4 vCPUs (Intel Xeon).", "r²SCAN single point with electric field gradients on a coarser k-mesh as a check (8 atoms, 1,800 k-points): 23 s on 4 vCPUs (Intel Xeon).", "r²SCAN single point (8 atoms, 864 k-points): 16 s on 4 vCPUs (AMD EPYC).", "Together these used 6.6 vCPU-minutes."]}}